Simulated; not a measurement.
{"formula": "SbSeI", "space_group": "Pnma", "property": "the electronic and static permittivities, Born charges and optical vibrations at Γ", "method": {"name": "a repeat of the dielectric response, starting from the crystal as relaxed in r²SCAN+rVV10", "program": "VASP 6.6.1", "run_in": "r²SCAN+rVV10", "the_first_calculation_was_run_in": "r²SCAN+rVV10", "as_run": ["VASP calculated the response to a field from finite fields, and the vibrations at Γ from displacements in r²SCAN+rVV10, for the crystal as our DFT code relaxed it."], "by_quantity": ["birefringence: r²SCAN+rVV10, of the electrons alone, at long wavelengths; in size", "refractive index: r²SCAN+rVV10, of the electrons alone, at long wavelengths"], "the_first_calculation_in_general": "Perturbation theory gives the electronic permittivity and, except in most magnets, the Born charges. Where it can't take the ground state's functional, another stands in. Harmonic vibrations give the ions' part. Against measurements, r²SCAN's electronic permittivity was typically 5% off (HSE06's 2%), at worst 31% high or 66% low, and the top frequency 3%. Across 120 crystals, r²SCAN's static permittivity was typically 4% off below 20, and 21% above. Our DFT code gives the electrons' response and force constants. A repeat uses VASP. Our own scripts take slopes where runs give only forces or Berry phases, impose symmetry and sum rules, find the modes, and apply Gonze and Lee's formulas.", "caveats": ["VASP's response to a field is on a fixed k-mesh, and unlike our DFT code's has no test of its own error."]}, "notes": ["VASP calculated the response to a field from finite fields, and the vibrations at Γ from displacements in r²SCAN+rVV10, for the crystal as our DFT code relaxed it.", "VASP's response to a field is on a fixed k-mesh, and unlike our DFT code's has no test of its own error. We set its finite fields up to 2.5 times as strong as those from which VASP warns of tunnelling."], "values": {"electronic_permittivity": 9.82, "static_permittivity": 59.2, "refractive_index": 3.134, "birefringence": 0.91, "lowest_optical_vibration_at_Γ_in_cm⁻¹": 26, "highest_vibration_at_Γ_without_the_longitudinal_shift_in_cm⁻¹": 219, "highest_vibration_at_Γ_with_the_longitudinal_shift_in_cm⁻¹": 223}, "structure": {"cell": {"a": 8.833, "b": 4.14, "c": 10.506}, "sites": [["Sb", "4c", 0.1151, 0.25, 0.1293], ["Se", "4c", 0.3355, 0.25, 0.4539], ["I", "4c", 0.0158, 0.25, 0.6744]], "relaxed_in": "r²SCAN+rVV10", "starting_structure": "a measured one from the Crystallography Open Database"}, "notes_on_the_results": {"notes": ["Electronic permittivity ε∞, with the ions held: 7.16 along a, 12.86 along b and 9.44 along c, with a mean of 9.82. Well below the gap and above the vibrations, the mean gives a refractive index of 3.134, and the birefringence is 0.910.", "Born charges in e, as means over directions: Sb +4.09 (principal values +1.83, +3.73 and +6.70), Se −1.83 (principal values −3.41, −1.58 and −0.50), I −2.26 (principal values −3.29, −2.73 and −0.75).", "Static permittivity, with the ions free and the cell held: 9.38 along a, 150 along b and 18.3 along c, with a mean of 59.2. Of the 49.4 that the ions add to the mean, 44.0 comes from the vibration at 42 cm⁻¹ (kinetic energy 54% Sb and 46% I). The lowest vibration that adds 0.1 or more is at 31 cm⁻¹ (46% I, 32% Sb and 21% Se), and adds 0.15. The polar vibrations' mean frequency, weighted by what each adds and taken over inverse squares, is 43 cm⁻¹.", "Optical vibrations at Γ, without the longitudinal shift, run from 26 to 219 cm⁻¹, and number 33. The lowest one's kinetic energy is 66% Sb, 20% Se and 14% I, and the highest one's 60% Se and 40% Sb. With the field that a long polar wave brings, the highest frequency in any direction is 223 cm⁻¹."]}, "run_times": {"this_calculation": ["VASP, r²SCAN+rVV10 finite-field permittivity and Born charges with their ground state (12 atoms, 63 k-points): 2.1 h on 16 vCPUs (AMD EPYC).", "VASP, r²SCAN+rVV10 forces in one displaced cell for Γ phonons, 12 runs (12 atoms, 40 k-points): 2.7 to 4.8 min each on 16 vCPUs, summing to 44 min.", "Together these used 45 vCPU-hours."]}}